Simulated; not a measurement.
{"formula": "Ca2MnNbO6", "space_group": "P2_1/m", "property": "band gap and magnetic moments under pressure", "method": {"name": "r²SCAN+U (U = 1.7 eV on Mn), from cells of slightly less and more volume with the shape and atoms relaxed, at 0 K", "program": "dft", "known_error": "In our tests of r²SCAN on nine mostly stiff crystals without moments, the gap's dE/d ln V was on average 1.0 eV from the measured one and its dE/dP 7 meV per GPa, though a soft crystal's error per GPa can be many times that, and those tests say nothing of a magnet's slopes."}, "notes": ["The remaining notes are on the crystal's structure and ground state.", "In our tests on oxides, the gap in r²SCAN with a U missed measured ones by 0.5 eV on average, and was about as often too wide as too narrow.", "r²SCAN+U can choose the wrong magnetic order, or give one to a crystal that really has none."], "values": {"gap_slope_with_pressure_meV_per_GPa": -17.7, "gap_slope_with_log_volume_eV": 2.74, "least_direct_gap_slope_with_log_volume_eV": 2.64, "log_moment_slope_with_log_volume": 0.27, "hydrostatic_bulk_modulus_GPa": 154}, "structure": {"cell": {"a": 5.452, "b": 7.629, "c": 5.677, "beta": 93.92}, "sites": [["Ca", "2e", 0.0063, 0.25, 0.4319], ["Ca", "2e", 0.4829, 0.25, 0.9514], ["Mn", "2a", 0, 0, 0], ["Nb", "2d", 0.5, 0, 0.5], ["O", "2e", 0.5985, 0.25, 0.5295], ["O", "2e", 0.908, 0.25, 0.0244], ["O", "4f", 0.2188, 0.0477, 0.6853], ["O", "4f", 0.2959, 0.0479, 0.2015]], "relaxed_in": "r²SCAN+U (U = 1.7 eV on Mn)", "starting_structure": "a calculated one from the Open Quantum Materials Database"}, "ground_state": {"method": "r²SCAN+U", "program": "dft", "energy_above_hull_meV_per_atom": 14, "band_gap_eV": 0.97, "magnetic_order": "antiferromagnetic"}, "notes_on_the_results": {"notes": ["With 2% less and more volume (steps of 0.02 in ln V), and the shape and atoms relaxed, in the same magnetic order, the pressure changes by +3.25 and −2.93 GPa, which is a bulk modulus of 154 GPa. Each 1% of volume changes a by 0.37%, b by 0.27% and c by 0.38%, and the angles too.", "The r²SCAN+U gap changes by −57 meV when squeezed and by +53 meV when stretched, so dE/d ln V is 2.74 eV and dE/dP is −17.7 meV per GPa.", "The least direct gap changes by −54 meV when squeezed and by +51 meV when stretched, so its dE/d ln V is 2.64 eV and its dE/dP is −17.1 meV per GPa.", "The integral of the spin density's size, which is 0.42 μB per atom, changes by −0.54% when squeezed and by +0.56% when stretched, so d ln m/d ln V is 0.27."]}, "run_times": {"this_property": ["r²SCAN+U relaxation in a fixed cell, 7 runs (40 atoms, 105 k-points, spin-polarised): from 70 s (3 steps) to 5.2 min (5 steps) on 16 vCPUs, summing to 21 min.", "r²SCAN+U single point with band energies, 3 runs (40 atoms, 105 k-points, bands at 29 k-points, spin-polarised): 1.8 to 2.3 min each on 16 vCPUs (Intel Xeon), summing to 5.9 min.", "Together these used 7.2 vCPU-hours."]}}